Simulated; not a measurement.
{"formula": "Sr2H3Cl", "space_group": "P-3m1", "property": "refractive index and optical absorption", "method": {"name": "r²SCAN by independent particles, moved to HSE06's gap, without excitons, local fields, phonons or spin–orbit coupling", "program": "dft", "known_error": "In our tests on 54 crystals with direct gaps over 1.2 eV, it missed the refractive index measured below the gap by 3% on average, while Abbe numbers were about a quarter too high, and absorption near the edge was often only half the measured."}, "notes": ["The onsets share the error of HSE06's gap. In our tests on 150 semiconductors to which it gave 1 to 4 eV, HSE06 missed the measured gap by 0.3 eV on average, and was up to about 1 eV too narrow in ionic ones.", "The remaining notes are on the crystal's structure and ground state.", "The gap in r²SCAN is typically 20 to 30% too narrow, by our tests."], "structure": {"cell": {"a": 4.123, "c": 6.909}, "sites": [["Sr", "2d", "1/3", "2/3", 0.2011], ["H", "1a", 0, 0, 0], ["H", "2d", "1/3", "2/3", 0.8406], ["Cl", "1b", 0, 0, 0.5]], "relaxed_in": "r²SCAN", "starting_structure": "a calculated one, made by putting other elements into a structure from the Materials Project or the Crystallography Open Database and relaxing it with the learned potential PET-OMat"}, "values": {"refractive_index_at_long_wavelengths": 1.92, "electronic_permittivity": 3.68, "refractive_index_at_589_nm": 1.99, "refractive_index_at_589_nm_by_polarisation": {"across c": 2.01, "along c": 1.93}, "birefringence_at_long_wavelengths": 0.065, "birefringence_at_589_nm": 0.082, "abbe_number": 18, "onset_of_direct_absorption_at_1_per_μm_eV": 3.62, "onset_above_band_gap_eV": 0.64, "onset_of_direct_absorption_at_10_per_μm_eV": 3.97, "direct_absorption_at_589_nm_per_μm": 0, "efficiency_of_an_ideal_solar_cell_0.5_μm_thick_by_direct_absorption_percent": 2.0}, "ground_state": {"method": "r²SCAN", "program": "dft", "energy_above_hull_meV_per_atom": 17, "magnetic_order": "none"}, "notes_on_the_results": {"notes": ["Every transition is moved up by 0.41 eV, which makes the least direct gap 3.03 eV, as in HSE06. The band gap in HSE06 is 2.98 eV, and without phonons nothing is absorbed between the two.", "The transition across r²SCAN's least direct gap, at A, is weak: its Kane energy 2|p|²/m is 0.63 eV, as a mean over polarisations (0.00 across c and 1.9 along c). The first transition at that point whose mean Kane energy is 1 eV or more lies 0.63 eV higher.", "Direct absorption that is under 1 per μm, but can still matter in a thick piece, begins at the least direct gap of 3.03 eV.", "Some polarisation reaches 1 per μm at 3.10 eV, and at 3.65 eV all of them do, a spread of 0.55 eV. By axis, it is first reached at 3.65 eV across c and 3.10 eV along c.", "Up to 10 eV, the mean ε₂, smoothed by 0.1 eV, has peaks of 4.5 at 6.6 eV, 3.6 at 8.1 eV and 3.9 at 9.8 eV.", "Sunlight (AM1.5G) offers 2.0 mA/cm² above the band gap of 2.98 eV, of which a film 500 nm thick on a mirror, with no reflection at its front, absorbs 0.8. With only the radiative loss of a perfect absorber with that gap, a film's efficiency would be 2.0%."]}, "run_times": {"this_property": ["HSE06 single point (6 atoms, 144 k-points): 8 s on 16 vCPUs (Intel Xeon).", "r²SCAN single point with independent-particle optics (6 atoms, 196 k-points, 47 bands, k·p interpolation between the k-points): 23 s on 4 vCPUs (Intel Xeon).", "r²SCAN single point with independent-particle optics (6 atoms, 196 k-points, 1 k-point for the optics, 21 empty bands): 7 s on 4 vCPUs (Intel Xeon).", "Together these used 4.1 vCPU-minutes."]}}